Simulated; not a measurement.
{"formula": "C7H5F2NO", "space_group": "P2_1", "property": "refractive index and optical absorption", "method": {"name": "r²SCAN+rVV10 by independent particles, moved to HSE06's gap, without excitons, local fields, phonons or spin–orbit coupling", "program": "dft", "known_error": "In our tests on three crystals of molecules or rare-gas atoms the refractive index was 6 to 9% too high, partly because their relaxed cells are denser than the measured ones."}, "notes": ["Local fields, which are strong in a molecule or a molecular ion, would lower the index most along its bonds, and can halve the birefringence, though they hardly changed a carbonate's.", "The onsets rest on HSE06's gap, which is too narrow in such crystals, and leave out excitons, which lower a real edge and so take back much of that error, or reverse it. In our two tests, that gap lay 0.3 and 0.4 eV above the measured edge of absorption.", "The remaining notes are on the crystal's structure and ground state.", "In a crystal of molecules, the gap in r²SCAN+rVV10 was typically 35 to 45% narrower than by G₀W₀ in our tests."], "structure": {"cell": {"a": 4.421, "b": 8.45, "c": 8.301, "beta": 98.02}, "sites": [["C", "2a", 0.0661, 0, 0.2399], ["C", "2a", 0.0965, 0.4495, 0.3696], ["C", "2a", 0.0992, 0.7134, 0.2501], ["C", "2a", 0.1427, 0.164, 0.865], ["C", "2a", 0.1507, 0.9079, 0.7452], ["C", "2a", 0.2146, 0.6006, 0.365], ["C", "2a", 0.272, 0.0155, 0.8637], ["H", "2a", 0.1983, 0.3674, 0.4615], ["H", "2a", 0.2114, 0.105, 0.2364], ["H", "2a", 0.2471, 0.79, 0.7439], ["H", "2a", 0.4604, 0.8788, 0.257], ["H", "2a", 0.4619, 0.9861, 0.9556], ["O", "2a", 0.2118, 0.5094, 0.7633], ["N", "2a", 0.2287, 0.8648, 0.249], ["F", "2a", 0.2493, 0.2651, 0.9849], ["F", "2a", 0.4566, 0.6433, 0.473]], "relaxed_in": "r²SCAN+rVV10", "starting_structure": "a measured one from the Crystallography Open Database"}, "values": {"refractive_index_at_long_wavelengths": 1.73, "electronic_permittivity": 2.99, "refractive_index_at_589_nm": 1.77, "refractive_index_at_589_nm_by_polarisation": {"at 32° from c": 1.55, "at 40° from a": 1.85, "along b": 1.89}, "birefringence_at_long_wavelengths": 0.303, "birefringence_at_589_nm": 0.342, "abbe_number": 25, "onset_of_direct_absorption_at_1_per_μm_eV": 5.01, "onset_above_band_gap_eV": 0.22, "onset_of_direct_absorption_at_10_per_μm_eV": 5.1, "direct_absorption_at_589_nm_per_μm": 0, "efficiency_of_an_ideal_solar_cell_0.5_μm_thick_by_direct_absorption_percent": 0.0}, "ground_state": {"method": "r²SCAN+rVV10", "program": "dft", "energy_above_hull_meV_per_atom": 311, "magnetic_order": "none"}, "notes_on_the_results": {"notes": ["Every transition is moved up by 0.85 eV, which makes the least direct gap 5.00 eV, as in HSE06. The band gap in HSE06 is 4.80 eV, and without phonons nothing is absorbed between the two.", "The transition across r²SCAN+rVV10's least direct gap, at Γ, is weak: its Kane energy 2|p|²/m is 0.20 eV, as a mean over polarisations. The first transition at that point whose mean Kane energy is 1 eV or more lies 0.53 eV higher.", "The polarisations' onsets lie close together: their spread, from where one reaches 1 per μm to where all do, is 0.08 eV.", "Up to 12 eV, the mean ε₂, smoothed by 0.1 eV, has peaks of 5.5 at 5.7 eV, 1.3 at 7.6 eV, 1.1 at 8.2 eV and 1.2 at 10.1 eV.", "The remaining notes are on the crystal's structure and ground state.", "Its volume ends 7% smaller and its cell's c ends 7% shorter than in the measured structure from which it began. The calculation leaves out thermal and zero-point expansion."]}, "run_times": {"this_property": ["HSE06 single point with band energies (32 atoms, 20 k-points, bands at 7 k-points): 15 s on 16 vCPUs (AMD EPYC).", "r²SCAN+rVV10 single point with independent-particle optics (32 atoms, 60 k-points, 30-point k-mesh for the optics, 134 bands, k·p interpolation between the k-points): 23 s on 16 vCPUs (AMD EPYC).", "r²SCAN+rVV10 single point with independent-particle optics (32 atoms, 60 k-points, 1 k-point for the optics, 49 empty bands): 21 s on 16 vCPUs (AMD EPYC).", "Together these used 16 vCPU-minutes."]}}